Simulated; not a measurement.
{"property": "hyperfine couplings of a paramagnetic defect, as ESR and ENDOR would see them", "host": "silicon", "formula": "Si", "defect": "Au on a site of Si next to N on a site of Si", "symbol": "Au_Si–N_Si", "charge": 1, "spin_S": "1/2", "method": "Every coupling is calculated by DFT, and not measured, in the plane-wave PAW program VASP 6.6.1 (a patched build), with the tensors as in Szász, Hornos, Marsman and Gali (Phys. Rev. B 88, 075202). Each is under its method's name: the screened hybrid HSE06; DD-PBE0, an unscreened hybrid with a share of 1/ε∞ = 0.089 of exact exchange (with ε∞ from HSE06 in our DFT code); the meta-GGA r²SCAN; or the GGA PBEsol. With less exact exchange a trapped carrier tends to spread further. The cell has 216 sites, on r²SCAN's lattice from our DFT code, with the Γ point alone, a cutoff of 400 eV and the PAW files Au, N and Si_GW. The starting structure and the spin came from an earlier search over sites, shapes and spins, in r²SCAN and HSE06 in our DFT code. HSE06 relaxed it at that spin, aiming at forces under 0.05 eV/Å. Each method was then made self-consistent at that one structure and spin, from HSE06's orbitals. To show the one k-point's error, which is probably smaller in the hybrids, PBEsol was also run on a 2×2×2 Monkhorst–Pack mesh. The contact term includes VASP's perturbative term for the core's polarisation at Au and N, which VASP finds with a GGA's potential in every method. It leaves out the frozen core's polarisation at Si. No quadrupole coupling is given for Au, as the field gradient there depends too much on the PAW file or on spin–orbit coupling. The calculation is scalar-relativistic, with no spin–orbit coupling, and so has no g shift and no orbital term. It has no vibrations either. Nuclear spins, moments and abundances are from EasySpin's table, after Stone (IAEA INDC(NDS)-0658 and 0650).", "lab_check": "For transition-metal guests' own nuclei, the method missed its check against 28 measured couplings: HSE06's median error in a coupling's size was 39%, with 8 within 30%. DD-PBE0's was 39%, r²SCAN's 51% and PBEsol's 48%. Even the 16 d³ and d⁵ ions of V to Fe, which have little orbital moment, were all too small in size in HSE06, by 30 to 57%. The 5 d⁷ and d⁸ ions of Co, Ni and Cu, whose orbital term is left out, were all too large, by 15 to 216%. For nuclei other than transition-metal guests' own, the method passed its check against 73 measured couplings of 45 centres: HSE06's median error in a coupling's size was 7%, with 65 within 30%. DD-PBE0's was 7%, r²SCAN's 10% and PBEsol's 19%. HSE06's median error in 16 measured quadrupole couplings' sizes was 8%, and 58 of 71 centres had the point group of their source's model. Signs weren't checked, and many of the measured values were read from abstracts or from others' tables. Another 8 measured centres have no finished calculation.", "known_error": "In tests in HSE06 on a few centres, the largest coupling of the atom with the most spin changed by up to 7% in a cell twice as large (5 centres, in SiC, AlN, Si₃N₄ and HfO₂), by up to 3% with a higher cutoff and finer grids (9 centres), and by under 1% when relaxed further (10). In the first two of those tests, weaker couplings changed by up to 11% and 6%. All of those were at the Γ point. For five more centres in smaller cells of InGaZnO₄, In₂O₃ and ZnO, three of them at a mean-value point, the higher cutoff and finer grids changed none by over 4%. In narrower gaps the spin reaches further, and the errors are larger: for Se⁺ in Si, in PBEsol, 512 sites on a mesh changed the nearest Si's coupling by about 20%, and a weaker one by over a factor of two. Each PAW file was tested on a few small radicals or free ions, against all-electron X2C in PySCF in the same functional, with the coupling's operator by our own code. Each isotope below has VASP's error in a for the worst test with s-like spin, and for the worst with pure p or d spin, whose a comes from polarisation alone, where there was such a test. Those errors are percentages of the all-electron HSE06 value, and a positive one lies on the side away from zero. With p or d spin, much of r²SCAN's and PBEsol's difference from HSE06 in a is this error in the core's treatment, so b and the atoms' spins compare the functionals more fairly. The field gradients weren't tested in that way. Quadrupole couplings of B, Zn, Ga, Ge and In may be somewhat off. Searching 61 defects again, with three times the random moves, found a lower state at 7 of their 183 stable charges (4%).", "definitions": "Couplings are for H = S·A·I, with the state's whole spin S, and include the sign of the isotope's magnetic moment. The isotropic part a is the contact term. The axial part b is half of the dipolar principal value of largest size, so an axial tensor has a + 2b along its axis and a − b across it. At g = 2, 28.0 MHz splits a line by 1 mT. Vzz is the electric field gradient's principal value of largest size, and η is |Vxx − Vyy|/|Vzz|. In the methods other than HSE06, b and Vzz are from the principal values whose axes lie nearest to HSE06's. An atom's spin is the net spin, in electrons, of all the space that is nearer to it than to any other atom, so a vacancy's is shared among its neighbours. The parts by angular momentum are those within its PAW sphere, which misses much of a diffuse orbital and can take in some of a neighbour's. Places are in Å from the defect's middle. They and the axes are in the Cartesian frame of the primitive cell below. A small v is a vacancy.", "notes": ["In PBEsol on the mesh a level is partly filled, or a filled one lies above an empty one, so there the state isn't a gapped ground state at this spin.", "Spin lies in the d shell of Au. Except in high-spin d⁵ and octahedral d³, the missing orbital term can change its couplings by up to a factor of three, or even their sign."], "structure_in_HSE06": {"in_words": "One Au lies on a 4-fold site of Si, with 3 Si at 2.42 to 2.44 Å and 1 N at 2.92 Å. One N lies 0.51 Å from a 4-fold site of Si, with 3 Si at 1.85 to 1.86 Å. Those two atoms are 2.92 Å apart.", "atoms_as_element_x_y_z_spin": ["Au 0.83 0.86 -0.83 0.19", "N -0.83 -0.86 0.83 0.01", "Si -1.75 -1.78 -0.49 0.00", "Si -1.75 0.45 1.76 0.00", "Si 0.49 -1.78 1.76 0.00", "Si -0.56 2.18 -2.31 0.21", "Si 2.33 2.16 0.55 0.17", "Si 2.27 -0.53 -2.23 0.02"]}, "spin_on_all_atoms_by_element": {"HSE06": {"Au": 0.19, "N": 0.01, "Si": 0.81}, "DD-PBE0": {"Au": 0.17, "N": 0.01, "Si": 0.82}, "r²SCAN": {"Au": 0.18, "N": 0.01, "Si": 0.81}, "PBEsol": {"Au": 0.15, "N": 0.01, "Si": 0.84}, "PBEsol on the mesh": {"Au": 0.16, "N": 0.01, "Si": 0.83}}, "isotopes": {"¹⁹⁷Au": {"I": "3/2", "γ/2π_MHz/T": 0.741, "Q_barn": 0.547, "natural_abundance_percent": 100.0, "tests_on_radicals": {"with pure d spin": {"all_electron_a_in_HSE06_MHz": -179, "VASP's_error_percent": {"HSE06": -9, "PBEsol": 14}}, "with s-like spin": {"all_electron_a_in_HSE06_MHz": 2786, "VASP's_error_percent": {"HSE06": 5, "r²SCAN": 8, "PBEsol": 12}}, "VASP's_error_in_b_in_HSE06_percent": 25}}, "¹⁴N": {"I": "1", "γ/2π_MHz/T": 3.078, "Q_barn": 0.02044, "natural_abundance_percent": 99.632, "tests_on_radicals": {"with s-like spin": {"all_electron_a_in_HSE06_MHz": 127, "VASP's_error_percent": {"HSE06": 2, "r²SCAN": 13, "PBEsol": 5}}, "with pure p spin": {"all_electron_a_in_HSE06_MHz": 26.2, "VASP's_error_percent": {"HSE06": 6, "r²SCAN": 67, "PBEsol": 22}}, "VASP's_error_in_b_in_HSE06_percent": 3}}, "²⁹Si": {"I": "1/2", "γ/2π_MHz/T": -8.465, "natural_abundance_percent": 4.6832, "tests_on_radicals": {"with s-like spin": {"all_electron_a_in_HSE06_MHz": -416, "VASP's_error_percent": {"HSE06": 1, "r²SCAN": -5, "PBEsol": 2}}, "with pure p spin": {"all_electron_a_in_HSE06_MHz": -145, "VASP's_error_percent": {"HSE06": 3, "r²SCAN": -15, "PBEsol": 8}}, "VASP's_error_in_b_in_HSE06_percent": -1}}}, "about_the_shells": "No symmetry was imposed on the runs. The approximate point group has those of the crystal's operations that keep the nearby atoms within 0.07 Å (0.2 Å in a flexible network, if its bonds match), and the main spins and their couplings within 15%, in HSE06 or on a mesh if one was run. Spins and tensors are averaged over it, since the supercell and its k-point often have less symmetry than the defect. Where they split like nuclei by more than that, the group found is too low. A shell is the nuclei of one element that lie about as far from the defect's middle and whose principal values match within about 5% of the largest, by symmetry or by chance. Its values are their mean, and its place, neighbours and axis are those of one of them. Only the defect's own atoms, those with the most spin and the most strongly coupled are given, and none that lies nearly as close to the defect's image in the next cell. The values are for one frozen structure, whose spin can be gathered on fewer atoms than ESR finds. A real centre that hops or tunnels between like distortions shows their average, and one on another of the host's sites may differ.", "approximate_point_group": "C1", "shells": [{"nucleus": "¹⁹⁷Au", "count": 1, "role": "the defect's own", "place_Å": "0.83 0.86 -0.83", "from_the_nearest_atom_with_the_most_spin_Å": 2.42, "neighbours": "3 Si at 2.42 to 2.44 Å", "spin_on_each_atom": {"HSE06": 0.186, "DD-PBE0": 0.172, "r²SCAN": 0.177, "PBEsol": 0.149, "PBEsol on the mesh": 0.164}, "spin_in_its_sphere_in_HSE06": {"s": -0.005, "p": 0.09, "d": 0.032}, "isotropic_a_MHz": {"HSE06": -51.1, "DD-PBE0": -36.6, "r²SCAN": -55.9, "PBEsol": -17.2, "PBEsol on the mesh": -19.1}, "core's_part_of_a_in_HSE06_MHz": -3.23, "axial_b_MHz": {"HSE06": 19.8, "DD-PBE0": 17.5, "r²SCAN": 17.8, "PBEsol": 14.7, "PBEsol on the mesh": 11.8}, "principal_values_in_HSE06_MHz": [-74.9, -67.0, -11.5], "axis_of_b_in_HSE06": "0.73 -0.08 0.68"}, {"nucleus": "¹⁴N", "count": 1, "role": "the defect's own", "place_Å": "-0.83 -0.86 0.83", "from_the_nearest_atom_with_the_most_spin_Å": 4.39, "neighbours": "3 Si at 1.85 to 1.86 Å", "spin_on_each_atom": {"HSE06": 0.007, "DD-PBE0": 0.007, "r²SCAN": 0.008, "PBEsol": 0.009, "PBEsol on the mesh": 0.008}, "spin_in_its_sphere_in_HSE06": {"p": 0.002}, "isotropic_a_MHz": {"HSE06": 0.0, "DD-PBE0": 0.08, "r²SCAN": 0.5, "PBEsol": 0.13, "PBEsol on the mesh": 0.21}, "core's_part_of_a_in_HSE06_MHz": -0.19, "axial_b_MHz": {"HSE06": 0.34, "DD-PBE0": 0.37, "r²SCAN": 0.38, "PBEsol": 0.42, "PBEsol on the mesh": 0.21}, "principal_values_in_HSE06_MHz": [0.67, -0.46, -0.22], "axis_of_b_in_HSE06": "0.71 -0.11 0.69", "quadrupole_coupling_eQVzz/h_MHz": {"HSE06": -2.99, "DD-PBE0": -2.9, "r²SCAN": -2.94, "PBEsol": -2.7, "PBEsol on the mesh": -2.64}, "η_in_HSE06": 0.02}, {"nucleus": "²⁹Si", "count": 1, "role": "the one with the most spin in HSE06", "place_Å": "-0.56 2.18 -2.31", "neighbours": "3 Si at 2.33 to 2.36 Å and 1 Au at 2.42 Å", "spin_on_each_atom": {"HSE06": 0.205, "DD-PBE0": 0.181, "r²SCAN": 0.188, "PBEsol": 0.149, "PBEsol on the mesh": 0.144}, "spin_in_its_sphere_in_HSE06": {"s": 0.009, "p": 0.081, "d": 0.001}, "isotropic_a_MHz": {"HSE06": -63.8, "DD-PBE0": -53.4, "r²SCAN": -67.9, "PBEsol": -46.3, "PBEsol on the mesh": -48.5}, "axial_b_MHz": {"HSE06": -26.4, "DD-PBE0": -23.2, "r²SCAN": -23.9, "PBEsol": -18.9, "PBEsol on the mesh": -17.6}, "principal_values_in_HSE06_MHz": [-117, -38.3, -36.5], "axis_of_b_in_HSE06": "0.63 -0.51 0.59"}, {"nucleus": "²⁹Si", "count": 1, "place_Å": "2.33 2.16 0.55", "from_the_nearest_atom_with_the_most_spin_Å": 4.07, "neighbours": "3 Si at 2.32 to 2.37 Å and 1 Au at 2.42 Å", "spin_on_each_atom": {"HSE06": 0.172, "DD-PBE0": 0.152, "r²SCAN": 0.16, "PBEsol": 0.127, "PBEsol on the mesh": 0.12}, "spin_in_its_sphere_in_HSE06": {"s": 0.007, "p": 0.066, "d": 0.002}, "isotropic_a_MHz": {"HSE06": -53.1, "DD-PBE0": -45.5, "r²SCAN": -58.5, "PBEsol": -40.2, "PBEsol on the mesh": -40.8}, "axial_b_MHz": {"HSE06": -21.9, "DD-PBE0": -19.3, "r²SCAN": -20.2, "PBEsol": -15.8, "PBEsol on the mesh": -14.2}, "principal_values_in_HSE06_MHz": [-97.0, -32.2, -30.3], "axis_of_b_in_HSE06": "0.62 0.48 0.63"}, {"nucleus": "²⁹Si", "count": 1, "place_Å": "-3.27 2.15 -4.92", "from_the_nearest_atom_with_the_most_spin_Å": 3.76, "neighbours": "4 Si at 2.35 to 2.36 Å", "spin_on_each_atom": {"HSE06": 0.034, "DD-PBE0": 0.034, "r²SCAN": 0.034, "PBEsol": 0.032, "PBEsol on the mesh": 0.028}, "spin_in_its_sphere_in_HSE06": {"s": 0.002, "p": 0.014, "d": 0.001}, "isotropic_a_MHz": {"HSE06": -17.0, "DD-PBE0": -15.8, "r²SCAN": -20.7, "PBEsol": -16.1, "PBEsol on the mesh": -16.6}, "axial_b_MHz": {"HSE06": -4.78, "DD-PBE0": -4.64, "r²SCAN": -4.73, "PBEsol": -4.3, "PBEsol on the mesh": -3.4}, "principal_values_in_HSE06_MHz": [-26.5, -12.5, -11.8], "axis_of_b_in_HSE06": "0.63 -0.46 0.62"}, {"nucleus": "²⁹Si", "count": 1, "place_Å": "4.93 2.15 3.28", "from_the_nearest_atom_with_the_most_spin_Å": 7.84, "neighbours": "4 Si at 2.35 to 2.36 Å", "spin_on_each_atom": {"HSE06": 0.031, "DD-PBE0": 0.03, "r²SCAN": 0.031, "PBEsol": 0.029, "PBEsol on the mesh": 0.025}, "spin_in_its_sphere_in_HSE06": {"s": 0.002, "p": 0.012, "d": 0.001}, "isotropic_a_MHz": {"HSE06": -14.9, "DD-PBE0": -13.8, "r²SCAN": -18.5, "PBEsol": -14.1, "PBEsol on the mesh": -14.9}, "axial_b_MHz": {"HSE06": -4.29, "DD-PBE0": -4.17, "r²SCAN": -4.27, "PBEsol": -3.87, "PBEsol on the mesh": -2.9}, "principal_values_in_HSE06_MHz": [-23.5, -11.0, -10.3], "axis_of_b_in_HSE06": "0.64 0.44 0.63"}, {"nucleus": "²⁹Si", "count": 1, "place_Å": "3.57 0.77 1.93", "from_the_nearest_atom_with_the_most_spin_Å": 6.09, "neighbours": "4 Si at 2.32 to 2.36 Å", "spin_on_each_atom": {"HSE06": 0.041, "DD-PBE0": 0.04, "r²SCAN": 0.038, "PBEsol": 0.039, "PBEsol on the mesh": 0.034}, "spin_in_its_sphere_in_HSE06": {"s": 0.001, "p": 0.013, "d": 0.003}, "isotropic_a_MHz": {"HSE06": -10.7, "DD-PBE0": -10.0, "r²SCAN": -14.7, "PBEsol": -10.5, "PBEsol on the mesh": -13.1}, "axial_b_MHz": {"HSE06": -4.85, "DD-PBE0": -4.74, "r²SCAN": -4.65, "PBEsol": -4.41, "PBEsol on the mesh": -3.5}, "principal_values_in_HSE06_MHz": [-20.4, -6.43, -5.21], "axis_of_b_in_HSE06": "0.65 -0.37 0.66"}, {"nucleus": "²⁹Si", "count": 1, "place_Å": "3.52 -1.90 -0.79", "from_the_nearest_atom_with_the_most_spin_Å": 5.97, "neighbours": "4 Si at 2.35 to 2.39 Å", "spin_on_each_atom": {"HSE06": 0.021, "DD-PBE0": 0.022, "r²SCAN": 0.022, "PBEsol": 0.022, "PBEsol on the mesh": 0.023}, "spin_in_its_sphere_in_HSE06": {"s": 0.001, "p": 0.008, "d": 0.001}, "isotropic_a_MHz": {"HSE06": -11.7, "DD-PBE0": -10.9, "r²SCAN": -14.0, "PBEsol": -11.0, "PBEsol on the mesh": -13.4}, "axial_b_MHz": {"HSE06": -3.06, "DD-PBE0": -3.07, "r²SCAN": -3.16, "PBEsol": -2.98, "PBEsol on the mesh": -2.6}, "principal_values_in_HSE06_MHz": [-17.8, -8.87, -8.34], "axis_of_b_in_HSE06": "0.60 -0.51 0.62"}], "agreement_between_methods": {"about": "Each is against HSE06. The overlap is 1 − Σ|s − s′|/Σ(|s| + |s′|) over all atoms, and is 1 where their spins are the same. The counts and the mean are over the shells above that have a principal value of 5 MHz or more in HSE06, and the mean is of the changes' sizes, in the principal value whose axis lies nearest to that of HSE06's largest.", "DD-PBE0": {"overlap_of_the_atoms'_spins": 0.94, "shells_with_the_same_sign_of_a": "7 of 7", "same_strongest_shell": true, "mean_change_in_the_largest_principal_value_percent": 10}, "r²SCAN": {"overlap_of_the_atoms'_spins": 0.95, "shells_with_the_same_sign_of_a": "7 of 7", "same_strongest_shell": true, "mean_change_in_the_largest_principal_value_percent": 10}, "PBEsol": {"overlap_of_the_atoms'_spins": 0.86, "shells_with_the_same_sign_of_a": "7 of 7", "same_strongest_shell": true, "mean_change_in_the_largest_principal_value_percent": 19}}, "host_crystal": {"space_group": "Fd-3m", "primitive_cell_Å": ["0.0000 2.7221 -2.7221", "-2.7221 -2.7221 0.0000", "0.0000 2.7221 2.7221"], "supercell_matrix": [[-3, -6, -3], [-3, 0, 3], [-3, 0, -3]], "nearest_image_Å": 16.3}, "run_times": ["a rough start in PBEsol or PBEsol+U, an HSE06 relaxation, and the couplings in HSE06 and then in the three other methods, and in PBEsol on a mesh, in VASP (216 atoms): 5,025 s on 32 vCPUs (AMD EPYC)."]}